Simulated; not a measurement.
{"formula": "Pr2Ti2O5S2", "space_group": "I4/mmm", "property": "shifts of the vibrations at Γ with pressure", "method": {"name": "harmonic modes at Γ, from force constants by perturbation theory in r²SCAN, in cells with 2% less and more volume, with the shape and atoms relaxed", "program": "Our DFT code, with our own scripts for the modes and their slopes", "known_error": "In our tests on 14 insulators without moments, half of 62 measured slopes, all under 10 cm⁻¹ per GPa, were met within 0.4, and nine in ten within 1.1."}, "notes": ["A Grüneisen parameter is −d ln ν/d ln V, and a slope is that times the frequency over the bulk modulus, both at zero pressure and 0 K.", "Under 50 cm⁻¹ neither a Grüneisen parameter nor a slope counts as a value, since a small error in the forces can change them much.", "In our tests, two codes' Grüneisen parameters differed by up to 0.15 for lines above 170 cm⁻¹, and mostly by up to 0.4 for those from 90 to 150, and none under 90 was compared. For a line near 90 cm⁻¹ that pressure softens fast, they were −5.9 and −4.4.", "Polar modes are taken at their transverse frequencies.", "Our tests of these vibrations against measurement had no crystal with a partly filled 4f shell in the core.", "The remaining notes are on the crystal's structure and ground state.", "Pr is calculated as trivalent, with its 4f electrons held in the core, so their moment and levels are left out. Its PAW file is pslibrary's, regenerated with an added f projector that was set by agreement with VASP.", "Pr's filled 4f level can really lie above the anions' bands, and narrow the gap greatly.", "The gap in r²SCAN is typically 20 to 30% too narrow, by our tests."], "values": {"highest_mode_slope_cm-1_per_GPa": 7.8, "highest_mode_gruneisen_parameter": 1.14, "least_gruneisen_parameter_of_modes_from_50_cm-1": -0.18, "modes": [{"frequency_cm-1": 45, "symmetry": "Eu", "allowed_in": "infrared", "gruneisen_parameter": null, "slope_cm-1_per_GPa": null, "kinetic_energy_and_motion": "Ti 74%; stretches Ti–O"}, {"frequency_cm-1": 62, "symmetry": "Eg", "allowed_in": "Raman", "gruneisen_parameter": 50.3, "slope_cm-1_per_GPa": 24.0, "kinetic_energy_and_motion": "Ti 94%; stretches Ti–O"}, {"frequency_cm-1": 63, "symmetry": "Eg", "allowed_in": "Raman", "gruneisen_parameter": 5.8, "slope_cm-1_per_GPa": 2.8, "kinetic_energy_and_motion": "Pr 70%, O 18%"}, {"frequency_cm-1": 119, "symmetry": "A1g", "allowed_in": "Raman", "gruneisen_parameter": 4.3, "slope_cm-1_per_GPa": 4.0, "kinetic_energy_and_motion": "Pr 86%"}, {"frequency_cm-1": 166, "symmetry": "A2u", "allowed_in": "infrared", "gruneisen_parameter": 2.8, "slope_cm-1_per_GPa": 3.6, "kinetic_energy_and_motion": "Ti 49%, S 43%"}, {"frequency_cm-1": 194, "symmetry": "Eu", "allowed_in": "infrared", "gruneisen_parameter": 2.61, "slope_cm-1_per_GPa": 3.9, "kinetic_energy_and_motion": "O 82%, Pr 17%"}, {"frequency_cm-1": 210, "symmetry": "A2u", "allowed_in": "infrared", "gruneisen_parameter": 2.9, "slope_cm-1_per_GPa": 4.7, "kinetic_energy_and_motion": "Pr 42%, S 34%, O 16%"}, {"frequency_cm-1": 212, "symmetry": "Eg", "allowed_in": "Raman", "gruneisen_parameter": 3.3, "slope_cm-1_per_GPa": 5.4, "kinetic_energy_and_motion": "O 76%, Pr 19%"}, {"frequency_cm-1": 238, "symmetry": "Eu", "allowed_in": "infrared", "gruneisen_parameter": -0.18, "slope_cm-1_per_GPa": -0.3, "kinetic_energy_and_motion": "O 89%"}, {"frequency_cm-1": 254, "symmetry": "Eu", "allowed_in": "infrared", "gruneisen_parameter": 1.65, "slope_cm-1_per_GPa": 3.2, "kinetic_energy_and_motion": "S 81%, Pr 18%"}, {"frequency_cm-1": 268, "symmetry": "A1g", "allowed_in": "Raman", "gruneisen_parameter": 1.81, "slope_cm-1_per_GPa": 3.7, "kinetic_energy_and_motion": "S 93%"}, {"frequency_cm-1": 274, "symmetry": "Eg", "allowed_in": "Raman", "gruneisen_parameter": 1.74, "slope_cm-1_per_GPa": 3.7, "kinetic_energy_and_motion": "S 89%"}, {"frequency_cm-1": 295, "symmetry": "B2u", "allowed_in": "neither Raman nor infrared", "gruneisen_parameter": 0.86, "slope_cm-1_per_GPa": 2.0, "kinetic_energy_and_motion": "O 100%"}, {"frequency_cm-1": 308, "symmetry": "B1g", "allowed_in": "Raman", "gruneisen_parameter": 0.85, "slope_cm-1_per_GPa": 2.0, "kinetic_energy_and_motion": "O 100%"}, {"frequency_cm-1": 355, "symmetry": "A1g", "allowed_in": "Raman", "gruneisen_parameter": 1.18, "slope_cm-1_per_GPa": 3.2, "kinetic_energy_and_motion": "O 51%, Ti 43%"}, {"frequency_cm-1": 431, "symmetry": "A2u", "allowed_in": "infrared", "gruneisen_parameter": 0.51, "slope_cm-1_per_GPa": 1.7, "kinetic_energy_and_motion": "O 76%"}, {"frequency_cm-1": 470, "symmetry": "Eg", "allowed_in": "Raman", "gruneisen_parameter": 1.34, "slope_cm-1_per_GPa": 4.9, "kinetic_energy_and_motion": "O 99%; stretches Ti–O"}, {"frequency_cm-1": 472, "symmetry": "Eu", "allowed_in": "infrared", "gruneisen_parameter": 1.31, "slope_cm-1_per_GPa": 4.7, "kinetic_energy_and_motion": "O 99%; stretches Ti–O"}, {"frequency_cm-1": 574, "symmetry": "A1g", "allowed_in": "Raman", "gruneisen_parameter": 0.58, "slope_cm-1_per_GPa": 2.6, "kinetic_energy_and_motion": "Ti 56%, O 43%"}, {"frequency_cm-1": 889, "symmetry": "A2u", "allowed_in": "infrared", "gruneisen_parameter": 1.14, "slope_cm-1_per_GPa": 7.8, "kinetic_energy_and_motion": "O 88%; stretches Ti–O"}], "bulk_modulus_GPa": 130, "percent_change_of_axes_for_1_percent_of_volume": {"a": 0.23, "c": 0.54}}, "structure": {"cell": {"a": 3.866, "c": 23.421}, "sites": [["Pr", "4e", 0, 0, 0.3351], ["Ti", "4e", 0, 0, 0.0765], ["O", "2a", 0, 0, 0], ["O", "8g", 0, 0.5, 0.0949], ["S", "4e", 0, 0, 0.2029]], "relaxed_in": "r²SCAN", "starting_structure": "a measured one from the Crystallography Open Database"}, "ground_state": {"method": "r²SCAN", "program": "our DFT code", "energy_above_hull_meV_per_atom": 0, "magnetic_order_without_4f_moments": "none"}, "notes_on_the_results": {"notes": ["The lines at 45 and 62 cm⁻¹ would turn imaginary within the range of volume, so their slopes hold only close to the relaxed crystal.", "A separate calculation of its harmonic spectrum, by frozen waves, found no imaginary mode at its own wavevectors."]}, "run_times": {"this_property": ["Our DFT code, r²SCAN relaxation in a fixed cell, 7 runs (11 atoms, 256 k-points): from 8 s (3 steps) to 16 s (4 steps) on 16 vCPUs (AMD EPYC), summing to 85 s.", "Our DFT code, r²SCAN DFPT Γ-point phonons with their ground state, 4 runs (11 atoms): from 4.1 min (128 k-points) to 30 min (675 k-points) on 16 vCPUs (Intel Xeon), summing to 89 min.", "Together these used 24 vCPU-hours."]}}